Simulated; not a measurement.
{"material": "Mo on β-Ga₂O₃(001)", "family": "contacts to zinc oxide and gallium oxide", "design": {"semiconductor": "beta-Ga2O3", "face": "(001)", "contact": "Mo"}, "name": "Mo on β-Ga₂O₃(001)", "semiconductor": "beta-Ga2O3", "semiconductor_face": "(001)", "contact": "Mo", "contact_structure": "bcc", "contact_space_group": "Im-3m", "spin": "none, so any magnetic order is left out", "terminating_element": null, "segregated_element": null, "method": "Periodic cells of alternating semiconductor and contact, each with two interfaces and its own orientation of the contact, which takes the strain. The learned potential PET-MAD chose each cell's endings and arrangement. The DFT code then relaxed all but the semiconductor's middle in r²SCAN (PAW, 480 eV). A barrier joins r²SCAN's Fermi level to the bulk's HSE06 band edges through the electrostatic potential in that middle. It and the interface energy are means of the cell's two interfaces. The interface energy is against the bulk semiconductor and the strained contact, whose strain energy is the learned potential's, at the chemical potentials given, which are in the middle of any range that is left free, and against the pure element for any added atoms. That with no reservoir has each cell at the potentials that favour it least, of those that the two crystals allow. A relaxation has settled once its forces are under 0.12 eV/Å and the next step promises under 0.03 eV, or once they are under 0.35 eV/Å and two steps have gained under 0.03 eV.", "check_against_measurements": {"summary": "This method failed its comparison with measurements on such contacts. Against published electron barriers of 28 contacts on ZnO and β-Ga₂O₃, it was 0.57 eV off (root mean square), and 0.28 eV too low on average. The difference between two contacts was 0.75 eV off, which is worse than the 0.25 eV of predicting none, as it makes barriers vary with the metal far more than measured ones do. Compounds and interface energies are unchecked. That comparison came before the search was made to favour stoichiometric faces, and a rerun of most of its cases was still worse than predicting none. The calculated gaps of ZnO and β-Ga₂O₃ are only 2.50 and 4.19 eV, against a measured 3.35 (as quoted in Allen's thesis, University of Canterbury, 2008) and 4.88 (as quoted by Mock et al., Physical Review B 96, 245205, 2017), so hole barriers are probably too low. So these values are this method's, and aren't known to be a real contact's.", "properties": {}}, "notes": ["with one cell, the barrier is that of the arrangement found, and another search could give a different one", "every interface is clean and at 0 K; the search lets the outer 3 to 4 Å of each crystal mix, which for a reactive metal can take up most or all of the contact, as that may be only 11 Å thick", "the search is short and can miss the lowest arrangement, and the barriers have no image lowering or band bending", "the k-mesh is shifted to leave out the zone's centre, so states at a band's very edge aren't sampled; a negative barrier means that the Fermi level lies in the band, and its size is rough", "in choosing the cells, any more or less O than a stoichiometric face has was priced at whichever end of the semiconductor's range of chemical potentials favours it least"], "caution": "Some of these results are doubtful; see the notes after them.", "electron_barrier_eV": 0.47, "hole_barrier_eV": 3.72, "hse06_band_gap_eV": 4.19, "interface_energy_J_per_m2": 2.15, "interface_energy_with_no_reservoir_J_per_m2": 2.15, "values_are": "means over the cells", "cells_without_a_result": 0, "barrier_standard_error_eV": 0.27, "barrier_standard_error_is": "from the 0.27 eV by which such a contact's cells usually scatter", "chemical_potentials_against_the_elements_eV": {"Ga": -2.61, "O": -1.74, "Mo": 0.0}, "cells": [{"contact_face": "(110)", "contact_strains_percent": [2.3, -2.8], "area_angstrom2": 55.9, "formula": "Ga48Mo48O72", "electron_barrier_eV": 0.47, "hole_barrier_eV": 3.72, "interface_energy_J_per_m2": 2.15, "k_mesh": [4, 4, 1], "largest_force_eV_per_angstrom": 0.104, "relaxation_settled": true, "thickest_mixed_layer_angstrom": 0.0, "contact_atoms": 48, "contact_atoms_over_3.6_angstrom_from_the_semiconductors": 32, "structure_from_the_learned_potential": {"lattice_angstrom": [[4.557, 6.128, 0.0], [-4.557, 6.128, 0.0], [-1.515, 1.151, 36.225]], "species": ["Mo", "Mo", "Mo", "Mo", "Mo", "Mo", "Mo", "Mo", "Mo", "Mo", "Mo", "Mo", "Mo", "Mo", "Mo", "Mo", "O", "O", "O", "Ga", "Ga", "Ga", "O", "O", "O", "Ga", "Ga", "Ga", "O", "O", "O", "O", "O", "O", "Ga", "Ga", "Ga", "O", "O", "O", "Ga", "Ga", "Ga", "O", "O", "O", "O", "O", "O", "Ga", "Ga", "Ga", "O", "O", "O", "Ga", "Ga", "Ga", "O", "O", "O", "O", "O", "O", "Ga", "Ga", "Ga", "O", "O", "O", "Ga", "Ga", "Ga", "O", "O", "O", "O", "O", "O", "Ga", "Ga", "Ga", "O", "O", "O", "Ga", "Ga", "Ga", "O", "O", "O", "O", "O", "O", "Ga", "Ga", "Ga", "O", "O", "O", "Ga", "Ga", "Ga", "O", "O", "O", "O", "O", "O", "Ga", "Ga", "Ga", "O", "O", "O", "Ga", "Ga", "Ga", "O", "O", "O", "O", "O", "O", "Ga", "Ga", "Ga", "O", "O", "O", "Ga", "Ga", "Ga", "O", "O", "O", "Mo", "Mo", "Mo", "Mo", "Mo", "Mo", "Mo", "Mo", "Mo", "Mo", "Mo", "Mo", "Mo", "Mo", "Mo", "Mo", "Mo", "Mo", "Mo", "Mo", "Mo", "Mo", "Mo", "Mo", "Mo", "Mo", "Mo", "Mo", "Mo", "Mo", "Mo", "Mo"], "cartesian_positions_angstrom": [[0.008, 7.981, -14.785], [2.276, 3.391, -14.772], [-2.262, 3.39, -14.772], [0.009, 11.107, -14.768], [-2.249, 6.468, -14.7], [2.264, 6.467, -14.7], [0.006, 4.918, -14.702], [0.007, 1.865, -14.697], [0.007, 9.571, -12.792], [0.008, 3.423, -12.604], [0.007, 0.342, -12.58], [0.011, 6.464, -12.492], [-2.318, 4.896, -12.489], [2.328, 4.898, -12.494], [-2.238, 7.949, -12.448], [2.246, 7.953, -12.441], [-3.036, 6.403, -10.981], [3.057, 6.399, -10.981], [0.0, 6.306, -10.563], [-1.472, 3.438, -10.267], [1.484, 3.435, -10.267], [0.005, 9.532, -10.27], [1.568, 8.436, -9.942], [-1.556, 8.444, -9.926], [0.004, 2.371, -9.709], [-0.001, 0.497, -9.482], [-1.507, 6.615, -9.396], [1.504, 6.614, -9.39], [0.002, 10.856, -8.905], [1.552, 4.72, -8.853], [-1.549, 4.72, -8.852], [-3.044, 6.746, -8.147], [3.046, 6.746, -8.146], [0.0, 6.748, -8.049], [-3.036, 4.831, -7.431], [3.035, 4.831, -7.43], [-0.001, 4.843, -7.39], [1.519, 9.052, -7.18], [-1.52, 9.053, -7.174], [0.0, 2.95, -7.089], [3.041, 8.09, -6.801], [-3.041, 8.089, -6.801], [-0.0, 8.106, -6.763], [-1.532, 5.205, -6.275], [0.0, 11.307, -6.296], [1.531, 5.205, -6.275], [3.034, 7.603, -5.048], [-0.0, 7.609, -5.027], [-3.035, 7.602, -5.048], [-1.519, 4.751, -4.484], [0.0, 10.878, -4.484], [1.519, 4.751, -4.484], [-1.519, 9.885, -4.196], [0.0, 3.757, -4.196], [1.519, 9.885, -4.196], [-1.519, 7.976, -3.866], [0.0, 1.848, -3.866], [1.519, 7.976, -3.866], [-1.519, 6.085, -3.178], [0.0, 12.213, -3.178], [1.519, 6.085, -3.178], [3.038, 8.141, -2.462], [0.0, 8.141, -2.462], [-3.038, 8.141, -2.462], [3.038, 6.251, -1.775], [0.0, 6.251, -1.775], [-3.038, 6.251, -1.775], [3.038, 4.341, -1.445], [0.0, 4.341, -1.445], [-3.038, 4.341, -1.445], [-1.519, 3.348, -1.156], [0.0, 9.476, -1.156], [1.519, 3.348, -1.156], [-1.519, 6.604, -0.616], [0.0, 0.476, -0.616], [1.519, 6.604, -0.616], [-1.519, 2.88, 0.616], [0.0, 9.008, 0.616], [1.519, 2.88, 0.616], [-1.519, 6.136, 1.156], [0.0, 0.008, 1.156], [1.519, 6.136, 1.156], [3.038, 5.143, 1.445], [0.0, 5.143, 1.445], [-3.038, 5.143, 1.445], [-1.519, 9.361, 1.775], [0.0, 3.233, 1.775], [1.519, 9.361, 1.775], [-1.519, 7.471, 2.462], [0.0, 1.343, 2.462], [1.519, 7.471, 2.462], [-1.519, 3.399, 3.178], [0.0, 9.527, 3.178], [1.519, 3.399, 3.178], [3.038, 7.636, 3.866], [0.0, 7.636, 3.866], [-3.038, 7.636, 3.866], [3.038, 5.727, 4.196], [0.0, 5.727, 4.196], [-3.038, 5.727, 4.196], [-1.519, 4.734, 4.484], [0.0, 10.861, 4.484], [1.519, 4.734, 4.484], [-1.518, 8.004, 5.027], [0.003, 1.883, 5.048], [1.516, 8.01, 5.048], [-1.519, 4.303, 6.296], [0.012, 10.407, 6.275], [1.506, 4.281, 6.276], [-1.518, 7.506, 6.763], [1.524, 7.523, 6.8], [-0.001, 1.396, 6.8], [3.04, 6.533, 7.088], [-3.038, 6.557, 7.167], [0.002, 6.56, 7.176], [3.038, 4.641, 7.39], [-3.04, 4.653, 7.429], [0.002, 4.653, 7.431], [-1.519, 8.863, 8.047], [1.526, 8.867, 8.145], [-0.005, 2.739, 8.145], [0.036, 10.892, 8.852], [1.487, 4.765, 8.852], [-1.516, 4.756, 8.907], [-0.015, 8.998, 9.388], [1.531, 2.87, 9.397], [-1.518, 2.859, 9.483], [3.044, 7.109, 9.704], [-3.069, 7.164, 9.912], [0.046, 7.173, 9.934], [-0.032, 12.181, 10.26], [-1.514, 6.082, 10.271], [1.566, 6.048, 10.262], [-1.516, 9.309, 10.56], [1.544, 9.208, 10.978], [0.004, 3.077, 10.975], [0.735, 7.662, 12.446], [0.807, 1.536, 12.458], [0.726, 4.588, 12.49], [0.815, 10.716, 12.49], [-1.504, 9.153, 12.491], [-1.507, 3.013, 12.582], [3.051, 6.056, 12.603], [-1.507, 6.04, 12.793], [3.05, 7.622, 14.698], [3.051, 4.571, 14.707], [0.752, 9.147, 14.7], [0.793, 3.019, 14.702], [-1.507, 4.51, 14.774], [0.783, 6.094, 14.775], [-3.797, 6.094, 14.776], [-1.506, 7.635, 14.788], [3.05, 6.085, 17.0], [-1.507, 3.016, 16.986], [0.765, 10.68, 16.974], [0.778, 4.552, 16.975], [-1.507, 6.087, 17.015], [0.761, 1.488, 16.972], [0.783, 7.616, 16.972], [-1.507, 9.15, 16.99], [3.05, 7.623, 19.242], [-1.508, 4.554, 19.229], [-3.779, 6.087, 19.253], [0.765, 6.086, 19.254], [-1.508, 7.618, 19.238], [0.761, 3.022, 19.256], [0.783, 9.15, 19.255], [3.05, 4.552, 19.213]]}, "structure_relaxed_in_r2scan": {"lattice_angstrom": [[4.557, 6.128, 0.0], [-4.557, 6.128, 0.0], [-1.515, 1.193, 36.145]], "species": ["Mo", "Mo", "Mo", "Mo", "Mo", "Mo", "Mo", "Mo", "Mo", "Mo", "Mo", "Mo", "Mo", "Mo", "Mo", "Mo", "O", "O", "O", "Ga", "Ga", "Ga", "O", "O", "O", "Ga", "Ga", "Ga", "O", "O", "O", "O", "O", "O", "Ga", "Ga", "Ga", "O", "O", "O", "Ga", "Ga", "Ga", "O", "O", "O", "O", "O", "O", "Ga", "Ga", "Ga", "O", "O", "O", "Ga", "Ga", "Ga", "O", "O", "O", "O", "O", "O", "Ga", "Ga", "Ga", "O", "O", "O", "Ga", "Ga", "Ga", "O", "O", "O", "O", "O", "O", "Ga", "Ga", "Ga", "O", "O", "O", "Ga", "Ga", "Ga", "O", "O", "O", "O", "O", "O", "Ga", "Ga", "Ga", "O", "O", "O", "Ga", "Ga", "Ga", "O", "O", "O", "O", "O", "O", "Ga", "Ga", "Ga", "O", "O", "O", "Ga", "Ga", "Ga", "O", "O", "O", "O", "O", "O", "Ga", "Ga", "Ga", "O", "O", "O", "Ga", "Ga", "Ga", "O", "O", "O", "Mo", "Mo", "Mo", "Mo", "Mo", "Mo", "Mo", "Mo", "Mo", "Mo", "Mo", "Mo", "Mo", "Mo", "Mo", "Mo", "Mo", "Mo", "Mo", "Mo", "Mo", "Mo", "Mo", "Mo", "Mo", "Mo", "Mo", "Mo", "Mo", "Mo", "Mo", "Mo"], "cartesian_positions_angstrom": [[0.004, 7.96, -14.813], [2.282, 3.373, -14.77], [-2.274, 3.373, -14.771], [0.004, 11.071, -14.753], [-2.259, 6.447, -14.723], [2.267, 6.447, -14.723], [0.004, 4.891, -14.706], [0.004, 1.85, -14.694], [0.004, 9.497, -12.763], [0.003, 3.452, -12.577], [0.004, 0.309, -12.581], [0.004, 6.475, -12.528], [-2.321, 4.928, -12.503], [2.328, 4.929, -12.503], [-2.255, 7.948, -12.548], [2.262, 7.949, -12.548], [-3.07, 6.373, -10.918], [3.077, 6.373, -10.919], [0.001, 6.328, -10.57], [-1.489, 3.43, -10.254], [1.492, 3.43, -10.254], [0.001, 9.507, -10.237], [1.57, 8.463, -9.826], [-1.567, 8.465, -9.824], [0.002, 2.374, -9.705], [0.001, 0.495, -9.48], [-1.513, 6.626, -9.407], [1.514, 6.626, -9.405], [0.003, 10.856, -8.86], [1.541, 4.73, -8.823], [-1.539, 4.73, -8.823], [-3.046, 6.754, -8.113], [3.048, 6.756, -8.113], [0.0, 6.765, -8.037], [-3.038, 4.851, -7.433], [3.039, 4.851, -7.434], [0.0, 4.865, -7.406], [1.52, 9.081, -7.093], [-1.52, 9.082, -7.092], [0.001, 2.97, -7.051], [3.042, 8.102, -6.802], [-3.041, 8.101, -6.803], [0.0, 8.114, -6.766], [-1.528, 5.217, -6.256], [0.0, 11.33, -6.268], [1.528, 5.216, -6.256], [3.037, 7.622, -5.03], [0.0, 7.622, -5.01], [-3.037, 7.622, -5.03], [-1.519, 4.751, -4.484], [0.0, 10.878, -4.484], [1.519, 4.751, -4.484], [-1.519, 9.885, -4.196], [0.0, 3.757, -4.196], [1.519, 9.885, -4.196], [-1.519, 7.976, -3.866], [0.0, 1.848, -3.866], [1.519, 7.976, -3.866], [-1.519, 6.085, -3.178], [0.0, 12.213, -3.178], [1.519, 6.085, -3.178], [3.038, 8.141, -2.462], [0.0, 8.141, -2.462], [-3.038, 8.141, -2.462], [3.038, 6.251, -1.775], [0.0, 6.251, -1.775], [-3.038, 6.251, -1.775], [3.038, 4.341, -1.445], [0.0, 4.341, -1.445], [-3.038, 4.341, -1.445], [-1.519, 3.348, -1.156], [0.0, 9.476, -1.156], [1.519, 3.348, -1.156], [-1.519, 6.604, -0.616], [0.0, 0.476, -0.616], [1.519, 6.604, -0.616], [-1.519, 2.88, 0.616], [0.0, 9.008, 0.616], [1.519, 2.88, 0.616], [-1.519, 6.136, 1.156], [0.0, 0.008, 1.156], [1.519, 6.136, 1.156], [3.038, 5.143, 1.445], [0.0, 5.143, 1.445], [-3.038, 5.143, 1.445], [-1.519, 9.361, 1.775], [0.0, 3.233, 1.775], [1.519, 9.361, 1.775], [-1.519, 7.471, 2.462], [0.0, 1.343, 2.462], [1.519, 7.471, 2.462], [-1.519, 3.399, 3.178], [0.0, 9.527, 3.178], [1.519, 3.399, 3.178], [3.038, 7.636, 3.866], [0.0, 7.636, 3.866], [-3.038, 7.636, 3.866], [3.038, 5.727, 4.196], [0.0, 5.727, 4.196], [-3.038, 5.727, 4.196], [-1.519, 4.734, 4.484], [0.0, 10.861, 4.484], [1.519, 4.734, 4.484], [-1.519, 7.99, 5.01], [0.001, 1.863, 5.029], [1.518, 7.991, 5.029], [-1.518, 4.281, 6.268], [0.01, 10.395, 6.256], [1.511, 4.266, 6.255], [-1.519, 7.498, 6.766], [1.523, 7.51, 6.801], [-0.002, 1.383, 6.801], [3.039, 6.514, 7.05], [-3.038, 6.53, 7.091], [0.001, 6.53, 7.092], [3.039, 4.62, 7.404], [-3.037, 4.633, 7.433], [0.001, 4.633, 7.432], [-1.518, 8.849, 8.036], [1.53, 8.856, 8.111], [-0.008, 2.729, 8.111], [0.022, 10.88, 8.821], [1.502, 4.752, 8.821], [-1.516, 4.756, 8.856], [-0.004, 8.985, 9.403], [1.525, 2.858, 9.407], [-1.517, 2.862, 9.478], [3.042, 7.11, 9.702], [-3.085, 7.146, 9.821], [0.054, 7.147, 9.823], [-0.026, 12.181, 10.252], [-1.516, 6.104, 10.234], [1.552, 6.053, 10.252], [-1.516, 9.282, 10.569], [1.562, 9.239, 10.916], [-0.03, 3.112, 10.913], [0.748, 7.659, 12.549], [0.786, 1.53, 12.55], [0.721, 4.552, 12.501], [0.813, 10.679, 12.501], [-1.512, 9.13, 12.526], [-1.511, 3.041, 12.578], [3.045, 6.027, 12.576], [-1.512, 6.108, 12.763], [3.046, 7.627, 14.694], [3.046, 4.585, 14.706], [0.752, 9.158, 14.723], [0.783, 3.029, 14.723], [-1.511, 4.533, 14.753], [0.768, 6.104, 14.771], [-3.791, 6.104, 14.77], [-1.511, 7.644, 14.814], [3.046, 6.104, 16.98], [-1.511, 3.021, 16.942], [0.76, 10.695, 16.953], [0.775, 4.567, 16.953], [-1.511, 6.094, 16.992], [0.764, 1.499, 16.959], [0.771, 7.627, 16.959], [-1.511, 9.164, 16.979], [3.046, 7.647, 19.204], [-1.511, 4.564, 19.165], [-3.782, 6.101, 19.193], [0.76, 6.101, 19.193], [-1.511, 7.631, 19.167], [0.764, 3.041, 19.187], [0.771, 9.169, 19.187], [3.046, 4.574, 19.154]]}}], "notes_on_the_results": {"notes": ["the valence edge is the highest level on the k-mesh, without spin–orbit coupling, so the gap and the hole barrier may be a little over this method's converged values"]}, "run_times": ["structure search with the learned potential PET-MAD, 2 runs (168 atoms): 758 to 1,290 s each on 16 vCPUs (AMD EPYC).", "r²SCAN relaxation (168 atoms): 427 s on 16 vCPUs (AMD EPYC).", "r²SCAN single point (168 atoms): 1,245 s on 16 vCPUs (AMD EPYC)."]}